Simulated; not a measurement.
{"formula": "HgGa2Se4", "space_group": "I-4", "property": "relaxed structure and ground state", "method": {"name": "revPBE+D3", "program": "dft", "in_general": "The crystal is relaxed with density functional theory in a plane-wave PAW code, using revPBE+D3, with spin. That is revPBE, a GGA functional, with the D3(BJ) correction for dispersion forces. DFT starts from a learned potential's guess (PET-MAD or PET-OMat) where that lies near the starting structure, and from the starting structure too where the guess goes far. A few collinear magnetic orders are tried wherever a moment survives, and the relaxation keeps the starting symmetry unless such an order lowers it. All this is at 0 K, for perfectly ordered crystals, without zero-point energy, spin–orbit coupling or a Hubbard U."}, "structure": {"cell": {"a": 5.696, "c": 10.791}, "sites": [["Hg", "2a", 0, 0, 0], ["Ga", "2b", 0, 0, 0.5], ["Ga", "2c", 0, 0.5, 0.25], ["Se", "8g", 0.2158, 0.2479, 0.6428]], "relaxed_in": "revPBE+D3", "starting_structure": "a calculated one from the Materials Project", "before_relaxation": {"space_group": "I-4", "cell": {"a": 5.803, "c": 10.873}, "sites": [["Hg", "2a", 0, 0, 0], ["Ga", "2b", 0, 0, 0.5], ["Ga", "2c", 0, 0.5, 0.25], ["Se", "8g", 0.225, 0.237, 0.6388]]}}, "values": {"volume_Å3_per_atom": 25.01, "density_g_per_cm3": 6.22, "formation_energy_eV_per_atom": -0.475, "band_gap_eV": 1.07, "least_direct_gap_eV": 1.07, "magnetic_order": "none"}, "notes_on_the_results": {"notes": ["Relaxed HgGa₂Se₄: space group I-4, 7 atoms in the primitive cell, 25.01 Å³ per atom, 6.22 g/cm³", "Neighbours: Hg has 4 Se at 2.66 Å [HgSe₄ tetrahedron]. Ga1 has 4 Se at 2.42 Å [GaSe₄ tetrahedron, angles 101 to 114°]. Ga2 has 4 Se at 2.44 Å [GaSe₄ tetrahedron, angles 103 to 123°]. Se has 2 Ga at 2.42 and 2.44 Å and 1 Hg at 2.66 Å. The shortest Hg–Ga distance is 3.92 Å and Ga–Ga 3.92 Å.", "Formation energy: −0.475 eV per atom, from bcc Hg (space group Im-3m; revPBE+D3 puts this form 12 meV per atom lower than α-Hg), α-Ga (space group Cmce) and trigonal Se (space group P3_121).", "Magnetism: no moments survive from a start with parallel spins.", "Band gap (revPBE+D3): 1.07 eV, direct, at Γ."]}, "run_times": {"this_calculation": ["revPBE+D3 single point, 2 runs (7 atoms): 10 s (4×4×4 k-mesh, spin-polarised) and 12 s (245 k-points) on 4 vCPUs (Intel Xeon).", "revPBE+D3 relaxation (7 atoms, 4×4×4 k-mesh, 6 steps): 11 s on 4 vCPUs (Intel Xeon).", "revPBE+D3 single point with band energies, 2 runs (7 atoms, 4×4×4 k-mesh): 5 s (bands at 3 k-points) and 14 s (bands at 62 k-points) on 4 vCPUs (Intel Xeon).", "s-dftd3, D3 dispersion energies at several volumes (7 atoms): 1 s on 4 vCPUs (AMD EPYC).", "Together these used 3.5 vCPU-minutes."]}}